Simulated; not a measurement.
{"formula": "NaZnPO4", "space_group": "P2_1/c", "property": "point defect", "of": {"defect": "Zn vacancy"}, "method": {"name": "r²SCAN supercell at one k-point, searched from several starting structures in PBEsol, corrected for its size, and set against HSE06's band edges", "program": "VASP 6.6.1, with our DFT code for the band edges and the permittivity, and pydefect 0.10.1 for the correction", "known_error": "This sort of defect wasn't checked systematically, but donors' levels deeper than 0.1 eV were 0.4 eV from measured ones on average, and anion vacancies' 0.6 eV, and localised holes were up to 0.8 eV too deep; formation energies were 0.5 eV off for Schottky and Frenkel pairs, nearly all in halides, and a like calculation of neutral oxygen vacancies was 0.8 eV off."}, "notes": ["Charges from +4 to −2 were calculated, in a supercell of 112 atoms whose images lie 12.4 Å apart. There, at one mean-value k-point, away from Γ, VASP relaxed 54 defect structures with PBEsol, and then, with r²SCAN, the best at each charge that the defect held. A relaxation stops, often at its first step in the second functional, once it is predicted to gain under 4 meV more in the first or 8 meV in the second, and that gain is counted. One that runs out of steps may have up to 50 meV left. The size correction (after Kumagai and Oba) uses a static permittivity of 4.7 to 5.8 by axis.", "At a charge of 0 or above, the vacancy's holes can bond the anions around it in many ways. So further starting structures brought those anions together, or moved one towards the empty site. The most promising new structures, if any, were also relaxed in r²SCAN, and count where it finds them clearly lower. A still lower one isn't ruled out.", "The remaining notes are on the crystal's structure and ground state.", "The gap in r²SCAN is typically 20 to 30% too narrow, by our tests."], "caution": "Some of these results are doubtful; see the notes after them.", "values": {"host_band_gap_eV": 5.87, "stable_charges": null, "transition_levels": [{"charges": "0/-1", "above_valence_band_eV": null, "below_conduction_band_eV": null}, {"charges": "-1/-2", "above_valence_band_eV": 2.64, "below_conduction_band_eV": 3.23, "kind": "hole localised at the defect"}], "formation_energy_with_fermi_level_at_valence_band_top_eV": {"+2": 3.66, "0": null, "-1": 4.98, "-2": 7.62}, "formation_energy_with_fermi_level_in_mid_gap_eV": 1.75, "growth_for_these_energies": {"favours_the_defect": "most", "chemical_potentials_from_elements_at_0_K_eV": {"Zn": -2.65}, "in_equilibrium_with": ["O₂ gas at 1000 K and 1 bar", "solid Na₂ZnP₂O₇ from the Materials Project"]}, "opposite_growth": {"chemical_potentials_from_elements_at_0_K_eV": {"Zn": 0.0}, "in_equilibrium_with": ["elemental Zn"], "adds_to_formation_energy_eV": 2.66}, "unpaired_electrons": {"-1": 1, "-2": 0}, "capture_of_a_carrier": {"charge_before": -1, "captures": "electron", "zero_phonon_line_eV": 3.23, "relaxation_energy_eV": 1.34, "mean_phonon_energy_meV": 77, "huang_rhys_factor": 17.3, "classical_barrier_to_nonradiative_capture_eV": 0.67, "emission_peak_if_radiative_eV": 1.89, "emission_width_at_300_K_eV": 0.8}}, "structure": {"cell": {"a": 5.201, "b": 9.957, "c": 8.991, "beta": 124.95}, "sites": [["Na", "4e", 0.2007, 0.1164, 0.4841], ["Zn", "4e", 0.3019, 0.6699, 0.5068], ["P", "4e", 0.4202, 0.0983, 0.2195], ["O", "4e", 0.1126, 0.1265, 0.202], ["O", "4e", 0.3055, 0.6441, 0.087], ["O", "4e", 0.4164, 0.1745, 0.0701], ["O", "4e", 0.4724, 0.553, 0.714]], "relaxed_in": "r²SCAN", "starting_structure": "a calculated one from the Materials Project"}, "ground_state": {"method": "r²SCAN", "program": "our DFT code", "energy_above_hull_meV_per_atom": 0, "magnetic_order": "none"}, "notes_on_the_results": {"notes": ["Aligned by the mean electrostatic potential, HSE06's valence-band top lies 0.89 eV below r²SCAN's, and its conduction-band bottom 0.39 eV above r²SCAN's, whose gap is 4.58 eV with the supercell's settings. Unless it is said below, a deep level stays put while those edges move, so its depth changes by that edge's shift.", "At the level (−1/−2) the hole is localised on a pair of O that were 2.52 Å apart. Its energy is taken from the orbital that it empties, in the distorted cell with that orbital filled, since r²SCAN would spread it out, and moves with the valence-band top from r²SCAN to HSE06.", "At a charge of −2, one Na atom nearby moves 3.1 Å, into the empty site, and then has 4 O at 2.17 to 2.29 Å. At a charge of +2, one O atom nearby moves 2.6 Å, into the empty site, and then has 1 O at 1.42 Å. At a charge of −1 the defect has the localised hole. It is shared by two O, which close from 2.52 to 2.32 Å and hold 62% and 29% of its orbital.", "At a charge of −1 the defect can capture an electron from the conduction-band bottom, which frees 3.23 eV. The atoms then move, by 3.0 amu^½ Å in mass-weighted distance, and give 1.34 eV to phonons, so the emission peaks at 1.89 eV. Of that relaxation, 0.38 eV is the correction for the cell's size, mostly for the ions' polarisation beyond it. The motion and its forces are only those within the cell. By the forces that set off that motion, the phonons' mean energy is 77 meV, and so the Huang–Rhys factor is 17. That makes the band 0.76 eV wide at half its height in the cold, and 0.80 eV at 300 K. The two states' parabolas cross 0.67 eV up, which is the classical barrier to capture without light. Any error in HSE06's gap passes into these energies. Stiff modes rule the phonons' mean energy, so the Huang–Rhys factor is a lower bound. In our tests in GaN, this method's emission peaks were 0.15 to 0.9 eV too low.", "These further numbers aren't settled. States at a charge of +1 and 0 aren't counted, since this method can't put a further, loosely held hole on the same footing as the trapped first one. If they are counted, then by r²SCAN's own states, at +4, +3, +2, +1, 0, −1 and −2, without the trapped one, (+2/0) lies 0.50 eV above the valence-band top, the metastable (+2/+1) lies 0.82 eV above the valence-band top and (0/−1) lies 1.03 eV above the valence-band top. A carrier in a wide orbital is counted from its band edge there, and moves with it from r²SCAN to HSE06. The energy of so spread a hole depends on the cell. At its one k-point, the perfect crystal's highest filled level lies 0.06 eV below the valence-band top.", "With the Fermi level at the conduction-band bottom, Na on Zn's site and a distant vacancy of Na together cost 0.6 eV less, so there this vacancy may turn into such a pair. By this method a hole also traps itself in the perfect crystal, by 0.78 eV, so no more than the rest of its depth binds it to the defect. Whether a charge more positive than 0 is stable isn't known, since that turns on an energy that this method can't give.", "These numbers aren't settled, and are only for information. The charges that came out stable are +2, −1 and −2. With the Fermi level at the valence-band top, the formation energy came out at 4.99 eV at a charge of +4 and 4.73 eV or less at 0. A bound isn't a run's energy, but that of the next charge with a weakly bound carrier added. Counted from the valence-band top, the runs put the level (+2/−1) at 0.44 eV.", "O₂ is taken as no richer than at 1000 K and 1 bar, and all else is at 0 K. With the Fermi level less than 2.06 eV below the conduction-band bottom its energy is below zero, so it would form until it had pushed the Fermi level back.", "At a charge of −2 it has in effect become Na on Zn's site beside a vacancy of Na. No barrier to that change was calculated, so a plain vacancy may persist, with other levels. Only the nearest neighbours are listed, so longer bonds may be left out. HSE06 often makes so wide a gap too narrow, by a few tenths of an eV or, in the widest, by over 2 eV, so levels may lie further from one edge or both than is given, and one just inside the true gap may be missed. The edges' error also passes into the formation energies of charged states, and of those with a shallow or localised carrier.", "Another form of this crystal is 1 meV per atom lower, so this one may be unstable to a distortion that this supercell can't hold."]}, "run_times": {"this_property": ["Our DFT code, r²SCAN single point (28 atoms, 24 k-points): 13 s on 4 vCPUs (AMD EPYC).", "Our DFT code, HSE06 single point with band energies (28 atoms, 12 k-points, bands at 2 k-points): 97 s on 16 vCPUs (AMD EPYC).", "Our DFT code, r²SCAN single point with band energies (28 atoms, 72 k-points, bands at 4 k-points): 10 s on 16 vCPUs (AMD EPYC).", "Our DFT code, r²SCAN DFPT Γ-point phonons, permittivity and Born charges with their ground state (28 atoms, 24 k-points, further k-points of its own for the field's response): 45 s on 16 vCPUs (AMD EPYC).", "pydefect, finite-size charge corrections, 54 runs: 2 to 5 s each on 4 vCPUs, summing to 2.5 min.", "Its runs, timed or not, include those on the perfect crystal, and any on an element, but not those behind its hull of competing phases."]}}